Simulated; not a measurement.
{"formula": "MgS2O7", "space_group": "P-1", "property": "lattice thermal conductivity", "of": {"temperature_K": 300}, "method": {"name": "the phonons' Boltzmann equation with three-phonon, four-phonon and isotope scattering, and wave-like tunnelling between branches, on forces from r²SCAN", "program": "The DFT code, and phono3py 4.13, with our own scripts for the force constants, the four-phonon rates and the isotopes' scattering", "known_error": "In our test of r²SCAN near 300 K on 44 crystals that are bonded in three dimensions, it lay typically 13% above single crystals' measured values and 50% above polycrystals', and one in ten was off by a factor of 2. Our first tests had four-phonon rates from the quartic constants alone. With this record's method, on r²SCAN's or r²SCAN+rVV10's forces from the DFT code, 68 crystals' conductivities near 300 K lay a median of 12% above their measured values, and missed them by a factor of 1.3 on average. Most of those have no molecular ion."}, "notes": ["The crystal is taken as perfectly ordered, and any mixing of its elements on one kind of site, as in a solid solution, would usually lower the conductivity, and greatly if their masses differ widely.", "The conductivity is a mean over directions, for the perfect lattice as it is at 0 K, whether or not that survives to this temperature.", "The force constants were fitted to the forces in 142 randomly displaced supercells, with Born charges found by perturbation theory with r²SCAN.", "The strongest bonds set the cubic forces' share, which says little of a loosely held atom.", "The carriers' medians are weighted by the heat that each mode carries, and that of the free path needn't be the product of the other two. These medians follow whichever modes still carry the heat, so more scattering can raise them.", "Branches are counted from the lowest at each wavevector.", "The phonons' mesh has 315 wavevectors, and a listed mode's share of the heat is that of all its equivalent wavevectors together. The modes nearest Γ also stand for the longer waves that the mesh misses, so their shares, and those of the lowest frequencies, depend on the mesh.", "Tunnelling between branches is in the conductivity, and is left out of the shares of the heat and of the medians.", "The grains' walls are taken to scatter every phonon. The values by axis within one grain have the bulk crystal's tunnelling.", "An element's sites are numbered in the order in which the structure lists them.", "Wavevectors q are in the reciprocal axes of the conventional cell.", "The remaining notes are on the crystal's structure and ground state.", "The gap in r²SCAN is typically 20 to 30% too narrow, by our tests."], "structure": {"cell": {"a": 4.912, "b": 6.978, "c": 8.241, "alpha": 92.39, "beta": 94.72, "gamma": 105.92}, "sites": [["Mg", "1a", 0, 0, 0], ["Mg", "1h", 0.5, 0.5, 0.5], ["S", "2i", 0.0032, 0.6427, 0.2661], ["S", "2i", 0.3689, 0.7506, 0.811], ["O", "2i", 0.0885, 0.8072, 0.1643], ["O", "2i", 0.1597, 0.3208, 0.6034], ["O", "2i", 0.159, 0.8596, 0.8199], ["O", "2i", 0.2175, 0.5245, 0.8624], ["O", "2i", 0.2308, 0.5571, 0.3155], ["O", "2i", 0.3969, 0.1894, 0.0633], ["O", "2i", 0.4464, 0.7294, 0.6469]], "relaxed_in": "r²SCAN", "starting_structure": "a calculated one from the Materials Project"}, "values": {"conductivity_W_per_m_K": 2.8, "conductivity_by_axis_W_per_m_K": {"a": 3.8, "b": 2.8, "c": 2.2}, "principal_conductivities_W_per_m_K": [2.0, 2.5, 4.0], "isotopically_pure_conductivity_W_per_m_K": 2.8, "conductivity_in_100_nm_grains_W_per_m_K": 2.4, "conductivity_by_axis_within_one_100_nm_grain_W_per_m_K": {"a": 3.1, "b": 2.3, "c": 1.9}, "frequency_below_which_heat_is_carried_in_100_nm_grains_cm-1": {"50%": 75, "90%": 202}, "percent_of_heat_by_the_lowest_three_branches_in_100_nm_grains": 54, "lattice_thermal_diffusivity_mm2_per_s": 1.5, "isochoric_heat_capacity_MJ_per_m3_K": 1.91, "heat_carriers": {"median_free_path_nm": 13, "median_speed_km_per_s": 2.6, "median_lifetime_ps": 5.1, "percent_of_heat_capacity_that_carries_half_the_heat": 1.7}, "frequency_below_which_heat_is_carried_cm-1": {"50%": 66, "90%": 178}, "percent_of_heat_by_frequency_cm-1": {"0 to 50": 33, "50 to 100": 38, "100 to 150": 15, "150 to 200": 4, "200 to 250": 2, "250 to 300": 2, "over 300": 5}, "percent_of_heat_by_branch": {"1": 21, "2": 22, "3": 17, "4": 7, "5": 5, "6": 4, "7 to 60": 24}, "modes_that_carry_the_most_heat": [{"branch": 3, "at": "q = (0, 1/7, 0)", "equivalent_wavevectors": 2, "frequency_cm-1": 37, "speed_km_per_s": 5.1, "lifetime_ps": 18, "percent_of_heat": 2.8}, {"branch": 3, "at": "q = (1/9, 0, 0)", "equivalent_wavevectors": 2, "frequency_cm-1": 44, "speed_km_per_s": 5.7, "lifetime_ps": 12, "percent_of_heat": 2.7}, {"branch": 3, "at": "q = (1/9, −1/7, 0)", "equivalent_wavevectors": 2, "frequency_cm-1": 55, "speed_km_per_s": 5.6, "lifetime_ps": 9.2, "percent_of_heat": 2.0}, {"branch": 2, "at": "q = (1/9, 0, 0)", "equivalent_wavevectors": 2, "frequency_cm-1": 28, "speed_km_per_s": 3.7, "lifetime_ps": 18, "percent_of_heat": 1.8}, {"branch": 1, "at": "q = (1/9, 0, 0)", "equivalent_wavevectors": 2, "frequency_cm-1": 20, "speed_km_per_s": 3.3, "lifetime_ps": 20, "percent_of_heat": 1.5}, {"branch": 2, "at": "q = (0, 1/7, 0)", "equivalent_wavevectors": 2, "frequency_cm-1": 26, "speed_km_per_s": 3.9, "lifetime_ps": 16, "percent_of_heat": 1.5}, {"branch": 3, "at": "q = (0, 0, 1/5)", "equivalent_wavevectors": 2, "frequency_cm-1": 40, "speed_km_per_s": 4.2, "lifetime_ps": 9.2, "percent_of_heat": 1.3}, {"branch": 2, "at": "q = (0, 0, 1/5)", "equivalent_wavevectors": 2, "frequency_cm-1": 34, "speed_km_per_s": 4.0, "lifetime_ps": 10, "percent_of_heat": 1.3}], "heat_capacity_weighted_anharmonic_linewidth_percent_of_frequency": 1.9, "cubic_forces_at_classical_thermal_displacements_percent_of_harmonic": 12, "four_phonon_percent_of_heat_carrying_phonons_scattering": 10, "tunnelling_percent_of_conductivity": 9}, "ground_state": {"method": "r²SCAN", "program": "dft", "energy_above_hull_meV_per_atom": 0, "magnetic_order": "none"}, "notes_on_the_results": {"notes": ["The isotopes' scattering is by Tamura's formula, with each atom's density of modes from our own sum over 16,666 wavevectors, in place of phono3py's widths.", "The four-phonon rates are our own sum of the golden rule. Beside the quartic constants, their amplitude has the cubic ones in second order, which cancel much of the quartic term where stiff bonds swing.", "Resonances, which the three-phonon rates already count, are subtracted from the four-phonon ones, and a rate that then falls below zero is set to zero.", "The direction of the lowest principal value lies 27° from c.", "The conductivity would be 11% higher without four-phonon scattering, and 3% lower in the relaxation-time approximation.", "Our own correction for the longest sound waves, which phono3py's mesh samples poorly, gives 12% of the conductivity.", "Tunnelling isn't calculated again for the mean values without four-phonon scattering, with one isotope of each element and in grains, but is held at 0.26 W/(m K).", "By the fitted force constants, the lowest optical mode at Γ is 60 cm⁻¹, with 78% of its kinetic energy on O (31% on O2 and 25% on O5) and 22% on S (12% on S1); and the lowest mode of the waves that double the cell, at q = (0, 1/2, 1/2), is 40 cm⁻¹, with 58% of its kinetic energy on O (13% on O7 and 11% on O5), 24% on S (14% on S2) and 18% on Mg (11% on Mg2).", "A separate calculation of its harmonic spectrum, by frozen waves, found no imaginary mode at its own wavevectors."]}, "run_times": {"this_property": ["Drawing of randomly displaced supercells: 3 s on 4 vCPUs (Intel Xeon).", "r²SCAN single point, 130 runs: from 6 s (60 atoms, 6 k-points) to 24 s (100 atoms, 4 k-points) on 16 vCPUs, summing to 26 min.", "r²SCAN single point, 16 runs (60 atoms, 4 k-points): 14 to 19 s each on 4 vCPUs (AMD EPYC), summing to 4.4 min.", "r²SCAN DFPT permittivity and Born charges with their ground state (20 atoms, 40 k-points, further k-points of its own for the field's response): 28 s on 16 vCPUs (Intel Xeon).", "phono3py and our own script, phonon Boltzmann transport with three-phonon scattering and randomly sampled four-phonon processes, after a fit of force constants to given forces (20 atoms, 315 three-phonon q-points): 17 min on 16 vCPUs (AMD EPYC).", "Together these used 12 vCPU-hours."]}}